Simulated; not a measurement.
{"property": "hyperfine couplings of a paramagnetic defect, as ESR and ENDOR would see them", "host": "α-Al₂O₃", "formula": "Al2O3", "defect": "Mg on a site of Al next to Y on a site of Al", "symbol": "Mg_Al–Y_Al", "charge": 1, "spin_S": "1", "method": "Every coupling is calculated by DFT, and not measured, in the plane-wave PAW program VASP 6.6.1 (a patched build), with the tensors as in Szász, Hornos, Marsman and Gali (Phys. Rev. B 88, 075202). Each is under its method's name: the screened hybrid HSE06; DD-PBE0, an unscreened hybrid with a share of 1/ε∞ = 0.322 of exact exchange (with ε∞ from r²SCAN in our DFT code); the meta-GGA r²SCAN; or the GGA PBEsol. With less exact exchange a trapped carrier tends to spread further. The cell has 190 sites, on r²SCAN's lattice from our DFT code, with the Γ point alone, a cutoff of 405 eV and the PAW files Al_GW, Mg_pv, O and Y_sv. The starting structure and the spin came from an earlier search over sites, shapes and spins, in r²SCAN and HSE06 in our DFT code. HSE06 relaxed it at that spin, aiming at forces under 0.05 eV/Å. Each method was then made self-consistent at that one structure and spin, from HSE06's orbitals. The contact term includes VASP's perturbative term for the core's polarisation at O, which VASP finds with a GGA's potential in every method. It leaves out the frozen core's polarisation at Al, Mg and Y. No zero-field splitting is given, since this method can't give one for spins on heavier atoms or on separate anions. The calculation is scalar-relativistic, with no spin–orbit coupling, and so has no g shift and no orbital term. It has no vibrations either. Nuclear spins, moments and abundances are from EasySpin's table, after Stone (IAEA INDC(NDS)-0658 and 0650).", "lab_check": "For nuclei other than transition-metal guests' own, the method passed its check against 73 measured couplings of 45 centres: HSE06's median error in a coupling's size was 7%, with 65 within 30%. DD-PBE0's was 7%, r²SCAN's 10% and PBEsol's 19%. HSE06's median error in 16 measured quadrupole couplings' sizes was 8%, and 58 of 71 centres had the point group of their source's model. Signs weren't checked, and many of the measured values were read from abstracts or from others' tables. Another 8 measured centres have no finished calculation.", "known_error": "In tests in HSE06 on a few centres, the largest coupling of the atom with the most spin changed by up to 7% in a cell twice as large (5 centres, in SiC, AlN, Si₃N₄ and HfO₂), by up to 3% with a higher cutoff and finer grids (9 centres), and by under 1% when relaxed further (10). In the first two of those tests, weaker couplings changed by up to 11% and 6%. All of those were at the Γ point. For five more centres in smaller cells of InGaZnO₄, In₂O₃ and ZnO, three of them at a mean-value point, the higher cutoff and finer grids changed none by over 4%. In narrower gaps the spin reaches further, and the errors are larger: for Se⁺ in Si, in PBEsol, 512 sites on a mesh changed the nearest Si's coupling by about 20%, and a weaker one by over a factor of two. Each PAW file was tested on a few small radicals or free ions, against all-electron X2C in PySCF in the same functional, with the coupling's operator by our own code. Each isotope below has VASP's error in a for the worst test with s-like spin, and for the worst with pure p or d spin, whose a comes from polarisation alone, where there was such a test. Those errors are percentages of the all-electron HSE06 value, and a positive one lies on the side away from zero. With p or d spin, much of r²SCAN's and PBEsol's difference from HSE06 in a is this error in the core's treatment, so b and the atoms' spins compare the functionals more fairly. The field gradients weren't tested in that way. Quadrupole couplings of B, Zn, Ga, Ge and In may be somewhat off. Searching 61 defects again, with three times the random moves, found a lower state at 7 of their 183 stable charges (4%).", "definitions": "Couplings are for H = S·A·I, with the state's whole spin S, and include the sign of the isotope's magnetic moment. The isotropic part a is the contact term. The axial part b is half of the dipolar principal value of largest size, so an axial tensor has a + 2b along its axis and a − b across it. At g = 2, 28.0 MHz splits a line by 1 mT. Vzz is the electric field gradient's principal value of largest size, and η is |Vxx − Vyy|/|Vzz|. In the methods other than HSE06, b and Vzz are from the principal values whose axes lie nearest to HSE06's. An atom's spin is the net spin, in electrons, of all the space that is nearer to it than to any other atom, so a vacancy's is shared among its neighbours. The parts by angular momentum are those within its PAW sphere, which misses much of a diffuse orbital and can take in some of a neighbour's. Places are in Å from the defect's middle. They and the axes are in the Cartesian frame of the primitive cell below. A small v is a vacancy.", "notes": ["The quadrupole coupling of Al may be somewhat too small, through its PAW file."], "structure_in_HSE06": {"in_words": "One Mg lies 0.37 Å from a 6-fold site of Al, with 5 O at 1.88 to 2.41 Å. One Y lies 0.37 Å from a 6-fold site of Al, with 8 O at 2.07 to 3.04 Å. Those two atoms are 3.42 Å apart.", "atoms_as_element_x_y_z_spin": ["Mg 1.14 -0.67 1.09 0.00", "Y -1.14 0.67 -1.09 0.01", "O 0.17 -2.18 1.66 0.00", "O 2.96 -0.73 1.56 0.02", "O 0.38 1.02 1.52 0.01", "O 0.07 -0.99 -0.57 0.32", "O -3.14 0.65 -0.58 0.00", "O -0.34 2.50 -0.56 0.00", "O -1.97 -0.56 -2.81 0.00", "O 0.35 0.69 -2.82 0.02", "O -1.91 2.06 -2.79 0.01", "O 2.00 -1.95 -0.77 0.61", "O 1.95 0.82 -0.77 0.73"]}, "spin_on_all_atoms_by_element": {"HSE06": {"Al": -0.04, "Mg": 0.0, "O": 2.02, "Y": 0.01}, "DD-PBE0": {"Al": -0.04, "Mg": 0.0, "O": 2.03, "Y": 0.01}, "r²SCAN": {"Al": -0.03, "Mg": 0.0, "O": 2.02, "Y": 0.01}, "PBEsol": {"Al": -0.02, "Mg": 0.0, "O": 2.0, "Y": 0.02}}, "isotopes": {"⁸⁹Y": {"I": "1/2", "γ/2π_MHz/T": -2.095, "natural_abundance_percent": 100.0, "tests_on_radicals": {"with pure d spin": "none", "with s-like spin": {"all_electron_a_in_HSE06_MHz": -782, "VASP's_error_percent": {"HSE06": 3, "r²SCAN": 4, "PBEsol": 3}}, "VASP's_error_in_b_in_HSE06_percent": 8}}, "²⁵Mg": {"I": "5/2", "γ/2π_MHz/T": -2.608, "Q_barn": 0.199, "natural_abundance_percent": 10.0, "tests_on_radicals": {"with s-like spin": {"all_electron_a_in_HSE06_MHz": -177, "VASP's_error_percent": {"HSE06": 0, "r²SCAN": -6, "PBEsol": 0}}, "VASP's_error_in_b_in_HSE06_percent": 1}}, "¹⁷O": {"I": "5/2", "γ/2π_MHz/T": -5.774, "Q_barn": -0.0256, "natural_abundance_percent": 0.038, "tests_on_radicals": {"with s-like spin": {"all_electron_a_in_HSE06_MHz": -275, "VASP's_error_percent": {"HSE06": 3, "r²SCAN": 15, "PBEsol": 6}}, "with pure p spin": {"all_electron_a_in_HSE06_MHz": -58.8, "VASP's_error_percent": {"HSE06": 5, "r²SCAN": 69, "PBEsol": 19}}, "VASP's_error_in_b_in_HSE06_percent": 2}}, "²⁷Al": {"I": "5/2", "γ/2π_MHz/T": 11.103, "Q_barn": 0.1466, "natural_abundance_percent": 100.0, "tests_on_radicals": {"with s-like spin": {"all_electron_a_in_HSE06_MHz": 640, "VASP's_error_percent": {"HSE06": -1, "r²SCAN": -5, "PBEsol": 0}}, "with pure p spin": {"all_electron_a_in_HSE06_MHz": -118, "VASP's_error_percent": {"HSE06": 4, "r²SCAN": 11, "PBEsol": -4}}, "VASP's_error_in_b_in_HSE06_percent": 0}}}, "about_the_shells": "No symmetry was imposed on the runs. The approximate point group has those of the crystal's operations that keep the nearby atoms within 0.07 Å (0.2 Å in a flexible network, if its bonds match), and the main spins and their couplings within 15%, in HSE06 or on a mesh if one was run. Spins and tensors are averaged over it, since the supercell and its k-point often have less symmetry than the defect. Where they split like nuclei by more than that, the group found is too low. A shell is the nuclei of one element that lie about as far from the defect's middle and whose principal values match within about 5% of the largest, by symmetry or by chance. Its values are their mean, and its place, neighbours and axis are those of one of them. Only the defect's own atoms, those with the most spin and the most strongly coupled are given, and none that lies nearly as close to the defect's image in the next cell. The values are for one frozen structure, whose spin can be gathered on fewer atoms than ESR finds. A real centre that hops or tunnels between like distortions shows their average, and one on another of the host's sites may differ.", "approximate_point_group": "C1", "shells": [{"nucleus": "⁸⁹Y", "count": 1, "role": "the defect's own", "place_Å": "-1.14 0.67 -1.09", "from_the_nearest_atom_with_the_most_spin_Å": 3.11, "neighbours": "8 O at 2.07 to 3.04 Å", "spin_on_each_atom": {"HSE06": 0.012, "DD-PBE0": 0.011, "r²SCAN": 0.014, "PBEsol": 0.016}, "spin_in_its_sphere_in_HSE06": {"s": 0.002, "p": 0.02, "d": 0.014, "f": 0.004}, "isotropic_a_MHz": {"HSE06": -8.46, "DD-PBE0": -8.34, "r²SCAN": -8.62, "PBEsol": -6.44}, "axial_b_MHz": {"HSE06": -2.29, "DD-PBE0": -2.09, "r²SCAN": -2.62, "PBEsol": -2.86}, "principal_values_in_HSE06_MHz": [-13.0, -6.18, -6.15], "axis_of_b_in_HSE06": "-0.46 0.85 -0.26"}, {"nucleus": "²⁵Mg", "count": 1, "role": "the defect's own", "place_Å": "1.14 -0.67 1.09", "from_the_nearest_atom_with_the_most_spin_Å": 2.51, "neighbours": "5 O at 1.88 to 2.41 Å", "spin_on_each_atom": {"HSE06": -0.001, "DD-PBE0": -0.002, "r²SCAN": -0.001, "PBEsol": 0.002}, "spin_in_its_sphere_in_HSE06": {"s": -0.002, "p": -0.002}, "isotropic_a_MHz": {"HSE06": 2.25, "DD-PBE0": 2.41, "r²SCAN": 1.76, "PBEsol": 1.25}, "axial_b_MHz": {"HSE06": -0.1, "DD-PBE0": -0.1, "r²SCAN": -0.08, "PBEsol": -0.09}, "principal_values_in_HSE06_MHz": [2.37, 2.32, 2.05], "axis_of_b_in_HSE06": "-0.30 -0.33 0.89", "quadrupole_coupling_eQVzz/h_MHz": {"HSE06": 16.2, "DD-PBE0": 16.2, "r²SCAN": 16.1, "PBEsol": 14.8}, "η_in_HSE06": 0.35}, {"nucleus": "¹⁷O", "count": 1, "role": "the one with the most spin in HSE06", "place_Å": "1.95 0.82 -0.77", "neighbours": "3 Al at 1.88 to 2.13 Å", "spin_on_each_atom": {"HSE06": 0.735, "DD-PBE0": 0.783, "r²SCAN": 0.637, "PBEsol": 0.522}, "spin_in_its_sphere_in_HSE06": {"s": 0.012, "p": 0.603}, "isotropic_a_MHz": {"HSE06": -25.6, "DD-PBE0": -28.6, "r²SCAN": -42.3, "PBEsol": -12.9}, "core's_part_of_a_in_HSE06_MHz": 48.1, "axial_b_MHz": {"HSE06": -57.0, "DD-PBE0": -60.4, "r²SCAN": -50.0, "PBEsol": -39.9}, "principal_values_in_HSE06_MHz": [-140, 31.7, 31.3], "axis_of_b_in_HSE06": "0.10 -0.58 0.81", "quadrupole_coupling_eQVzz/h_MHz": {"HSE06": -12.2, "DD-PBE0": -13.2, "r²SCAN": -10.2, "PBEsol": -7.47}, "η_in_HSE06": 0.25}, {"nucleus": "¹⁷O", "count": 1, "place_Å": "2.00 -1.95 -0.77", "from_the_nearest_atom_with_the_most_spin_Å": 2.76, "neighbours": "3 Al at 1.89 to 1.95 Å, 1 O at 2.16 Å and 1 Mg at 2.41 Å", "spin_on_each_atom": {"HSE06": 0.607, "DD-PBE0": 0.639, "r²SCAN": 0.551, "PBEsol": 0.493}, "spin_in_its_sphere_in_HSE06": {"s": 0.012, "p": 0.517}, "isotropic_a_MHz": {"HSE06": -29.9, "DD-PBE0": -33.1, "r²SCAN": -43.7, "PBEsol": -18.1}, "core's_part_of_a_in_HSE06_MHz": 41.9, "axial_b_MHz": {"HSE06": -48.8, "DD-PBE0": -51.4, "r²SCAN": -44.3, "PBEsol": -38.0}, "principal_values_in_HSE06_MHz": [-128, 20.1, 17.8], "axis_of_b_in_HSE06": "0.80 -0.39 -0.47", "quadrupole_coupling_eQVzz/h_MHz": {"HSE06": -9.49, "DD-PBE0": -10.2, "r²SCAN": -8.16, "PBEsol": -6.62}, "η_in_HSE06": 0.23}, {"nucleus": "¹⁷O", "count": 1, "place_Å": "0.07 -0.99 -0.57", "from_the_nearest_atom_with_the_most_spin_Å": 2.62, "neighbours": "2 Al at 1.91 to 1.93 Å, 1 Mg at 2.00 Å, 1 Y at 2.12 Å and 1 O at 2.16 Å", "spin_on_each_atom": {"HSE06": 0.316, "DD-PBE0": 0.304, "r²SCAN": 0.318, "PBEsol": 0.31}, "spin_in_its_sphere_in_HSE06": {"s": 0.011, "p": 0.274}, "isotropic_a_MHz": {"HSE06": -37.0, "DD-PBE0": -39.5, "r²SCAN": -41.0, "PBEsol": -26.3}, "core's_part_of_a_in_HSE06_MHz": 22.1, "axial_b_MHz": {"HSE06": -25.8, "DD-PBE0": -25.2, "r²SCAN": -25.7, "PBEsol": -23.9}, "principal_values_in_HSE06_MHz": [-88.6, -12.3, -10.2], "axis_of_b_in_HSE06": "0.83 -0.55 0.04", "quadrupole_coupling_eQVzz/h_MHz": {"HSE06": -4.93, "DD-PBE0": -4.84, "r²SCAN": -4.7, "PBEsol": -4.3}, "η_in_HSE06": 0.72}, {"nucleus": "¹⁷O", "count": 1, "place_Å": "2.82 2.00 -2.72", "from_the_nearest_atom_with_the_most_spin_Å": 2.44, "neighbours": "4 Al at 1.88 to 2.05 Å", "spin_on_each_atom": {"HSE06": 0.171, "DD-PBE0": 0.146, "r²SCAN": 0.189, "PBEsol": 0.19}, "spin_in_its_sphere_in_HSE06": {"s": 0.004, "p": 0.151}, "isotropic_a_MHz": {"HSE06": -11.7, "DD-PBE0": -12.6, "r²SCAN": -15.0, "PBEsol": -6.66}, "core's_part_of_a_in_HSE06_MHz": 12.4, "axial_b_MHz": {"HSE06": -14.9, "DD-PBE0": -12.9, "r²SCAN": -16.0, "PBEsol": -15.4}, "principal_values_in_HSE06_MHz": [-41.4, 3.18, 3.09], "axis_of_b_in_HSE06": "-0.45 -0.44 0.78", "quadrupole_coupling_eQVzz/h_MHz": {"HSE06": -1.34, "DD-PBE0": -1.1, "r²SCAN": -1.53, "PBEsol": -1.47}, "η_in_HSE06": 0.72}, {"nucleus": "²⁷Al", "count": 1, "place_Å": "3.69 0.77 -1.49", "from_the_nearest_atom_with_the_most_spin_Å": 1.88, "neighbours": "6 O at 1.83 to 2.01 Å", "spin_on_each_atom": {"HSE06": -0.009, "DD-PBE0": -0.009, "r²SCAN": -0.008, "PBEsol": -0.005}, "spin_in_its_sphere_in_HSE06": {"s": -0.003, "p": -0.005, "d": -0.002}, "isotropic_a_MHz": {"HSE06": -12.8, "DD-PBE0": -13.3, "r²SCAN": -11.2, "PBEsol": -9.04}, "axial_b_MHz": {"HSE06": 0.56, "DD-PBE0": 0.61, "r²SCAN": 0.41, "PBEsol": 0.32}, "principal_values_in_HSE06_MHz": [-13.7, -13.2, -11.7], "axis_of_b_in_HSE06": "0.85 0.29 -0.44", "quadrupole_coupling_eQVzz/h_MHz": {"HSE06": -2.77, "DD-PBE0": -2.91, "r²SCAN": -2.54, "PBEsol": -2.64}, "η_in_HSE06": 0.49}, {"nucleus": "²⁷Al", "count": 1, "place_Å": "1.25 -0.71 -2.07", "from_the_nearest_atom_with_the_most_spin_Å": 2.13, "neighbours": "6 O at 1.80 to 2.13 Å", "spin_on_each_atom": {"HSE06": -0.013, "DD-PBE0": -0.014, "r²SCAN": -0.012, "PBEsol": -0.009}, "spin_in_its_sphere_in_HSE06": {"s": -0.003, "p": -0.006, "d": -0.003}, "isotropic_a_MHz": {"HSE06": -12.3, "DD-PBE0": -12.9, "r²SCAN": -11.1, "PBEsol": -10.4}, "axial_b_MHz": {"HSE06": -0.24, "DD-PBE0": -0.26, "r²SCAN": -0.21, "PBEsol": -0.19}, "principal_values_in_HSE06_MHz": [-12.8, -12.2, -12.0], "axis_of_b_in_HSE06": "0.90 -0.26 -0.34", "quadrupole_coupling_eQVzz/h_MHz": {"HSE06": 6.97, "DD-PBE0": 7.13, "r²SCAN": 6.44, "PBEsol": 6.23}, "η_in_HSE06": 0.32}], "agreement_between_methods": {"about": "Each is against HSE06. The overlap is 1 − Σ|s − s′|/Σ(|s| + |s′|) over all atoms, and is 1 where their spins are the same. The counts and the mean are over the shells above that have a principal value of 5 MHz or more in HSE06, and the mean is of the changes' sizes, in the principal value whose axis lies nearest to that of HSE06's largest.", "DD-PBE0": {"overlap_of_the_atoms'_spins": 0.96, "shells_with_the_same_sign_of_a": "7 of 7", "same_strongest_shell": true, "mean_change_in_the_largest_principal_value_percent": 5}, "r²SCAN": {"overlap_of_the_atoms'_spins": 0.93, "shells_with_the_same_sign_of_a": "7 of 7", "same_strongest_shell": true, "mean_change_in_the_largest_principal_value_percent": 8}, "PBEsol": {"overlap_of_the_atoms'_spins": 0.84, "shells_with_the_same_sign_of_a": "7 of 7", "same_strongest_shell": false, "mean_change_in_the_largest_principal_value_percent": 20}}, "host_crystal": {"space_group": "R-3c", "primitive_cell_Å": ["-4.7596 0.0000 0.0000", "2.3798 -4.1219 0.0000", "-2.3798 1.3740 4.3321"], "supercell_matrix": [[-2, -3, -1], [0, 2, -1], [3, 0, -1]], "nearest_image_Å": 12.7}, "run_times": ["a rough start in PBEsol or PBEsol+U, an HSE06 relaxation, and the couplings in HSE06 and then in the three other methods, in VASP (190 atoms): 4,220 s on 16 vCPUs (Intel Xeon)."]}